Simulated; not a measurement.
{"formula": "BiGa2S4", "space_group": "P4/nnc", "property": "point defect", "of": {"defect": "Se on S's site"}, "method": {"name": "r²SCAN supercell at one k-point, searched from several starting structures in PBEsol, corrected for its size, and set against HSE06's band edges", "program": "VASP 6.6.1, with our DFT code for the band edges and the permittivity, and pydefect 0.10.1 for the correction"}, "notes": ["Charges from +2 to −2 were calculated, in a supercell of 56 atoms whose images lie 10.7 Å apart. There, at one mean-value k-point, away from Γ, VASP relaxed 14 defect structures with PBEsol, and then, with r²SCAN, the best at each charge that the defect held. A relaxation stops, often at its first step in the second functional, once it is predicted to gain under 4 meV more in the first or 8 meV in the second, and that gain is counted. One that runs out of steps may have up to 50 meV left. The size correction (after Kumagai and Oba) uses a static permittivity of 9.1 to 17.3 by axis.", "An electron that might trap itself beside it wasn't sought. Only the nearest neighbours are listed, so longer bonds may be left out. In such a compound of Bi, HSE06's gap may be too wide as well as too narrow, and the levels' depths err with it. The edges' error also passes into the formation energies of charged states, and of those with a shallow or localised carrier.", "The remaining notes are on the crystal's structure and ground state.", "Without spin–orbit coupling, the gap in r²SCAN of a compound of Pb, Bi or Po can be far wider than the real one, as it is in PbTe and Bi₂Te₃.", "With spin–orbit coupling a gap in r²SCAN is usually too narrow, so it needn't be nearer the real one than the gap without."], "caution": "Some of these results are doubtful; see the notes after them.", "values": {"host_band_gap_eV": 3.3, "stable_charges": [0], "further_charges_may_be_stable": true, "transition_levels": [], "formation_energy_with_fermi_level_at_valence_band_top_eV": {"0": 0.03}, "formation_energy_with_fermi_level_in_mid_gap_eV": 0.03, "growth_for_these_energies": {"favours_the_defect": "most", "chemical_potentials_from_elements_at_0_K_eV": {"Se": -0.52, "S": -0.65}, "in_equilibrium_with": ["solid BiGa₂Se₄ from the Materials Project"]}}, "structure": {"origin_choice": 2, "cell": {"a": 7.594, "c": 12.113}, "sites": [["Bi", "4e", 0.25, 0.25, 0.1201], ["Ga", "4c", 0.25, 0.75, 0.75], ["Ga", "4d", 0.25, 0.75, 0], ["S", "16k", 0.0891, 0.5903, 0.6252]], "relaxed_in": "r²SCAN", "starting_structure": "a calculated one from the Materials Project"}, "ground_state": {"method": "r²SCAN", "program": "our DFT code", "energy_above_hull_meV_per_atom": 0, "magnetic_order": "none"}, "notes_on_the_results": {"notes": ["Aligned by the mean electrostatic potential, HSE06's valence-band top lies 0.26 eV below r²SCAN's, and its conduction-band bottom 0.16 eV above r²SCAN's, whose gap is 2.88 eV with the supercell's settings. These values leave out spin–orbit coupling, which narrows the ground state's gap by 0.84 eV. Unless it is said below, a deep level stays put while those edges move, so its depth changes by that edge's shift.", "At a charge of 0, it has 2 Ga at 2.41 Å, where S had 2 Ga at 2.29 Å. At a charge of +2, it has 2 Ga at 2.41 Å, where S had 2 Ga at 2.29 Å, and one Bi atom has moved 1.2 Å off its site.", "The following capture's numbers are only for information, and aren't settled, since the energy of one of its two charges isn't. At a charge of +1 the defect can capture an electron from the conduction-band bottom, which frees 2.96 eV. The atoms then move, by 8.4 amu^½ Å in mass-weighted distance, and give 0.55 eV to phonons, so the emission peaks at 2.42 eV. Of that relaxation, 0.14 eV is the correction for the cell's size, mostly for the ions' polarisation beyond it. The motion and its forces are only those within the cell. By the forces that set off that motion, the phonons' mean energy is 19 meV, and so the Huang–Rhys factor is 29. That makes the band 0.24 eV wide at half its height in the cold, and 0.40 eV at 300 K. The two states' parabolas cross 2.7 eV up, which is the classical barrier to capture without light. Any error in HSE06's gap passes into these energies. This capture is at the level (+1/0), 0.34 eV above the valence-band top and 2.96 eV below the conduction-band bottom. That isn't among the levels above, since the state at a charge of +1 misses being stable by 0.15 eV where it comes nearest. In that state the hole traps itself. It is shared by two Bi that were already bonded, and hold 28% and 18% of its orbital. Their bond lengthens from 3.15 to 3.18 Å. The first Bi's 3 bonds to S, of 2.85 Å, shorten by 0.04 Å, and its bond to Se, of 2.94 Å, shortens by 0.05 Å.", "At a charge of +2, but for the move of the valence-band top to HSE06's, holes are bound hardly more deeply than in the perfect crystal, if at all, and may lie on the host. So that charge isn't counted. The charge +1 misses being stable by 0.15 eV. But its hole is taken to move with the valence-band top from r²SCAN to HSE06, which adds 0.26 eV, while those at +2 aren't, in much the same structure. So it may be stable, and its energy and levels aren't settled. Whether a charge more positive than 0 is stable isn't known, since that turns on an energy that this method can't give.", "These numbers aren't settled, and are only for information. With the Fermi level at the valence-band top, the formation energy came out at −0.94 eV at a charge of +2 and −0.31 eV at +1. A localised carrier's energy is from an orbital of the distorted cell without it, and moves with its band edge from r²SCAN to HSE06. Counted from the valence-band top, the runs put the level (+2/0) at 0.49 eV."], "on_the_method": {"known_error": "This sort of defect wasn't checked systematically, but donors' levels deeper than 0.1 eV were 0.4 eV from measured ones on average, and anion vacancies' 0.6 eV; formation energies were 0.5 eV off for Schottky and Frenkel pairs, nearly all in halides, and a like calculation of neutral oxygen vacancies was 0.8 eV off."}}, "run_times": {"this_property": ["Our DFT code, r²SCAN single point (28 atoms, 18 k-points): 13 s on 4 vCPUs (Intel Xeon 6975P-C).", "Our DFT code, HSE06 single point with band energies (28 atoms, 18 k-points, bands at 4 k-points): 2.9 min on 32 vCPUs (AMD EPYC).", "Our DFT code, r²SCAN single point with band energies (28 atoms, 32 k-points, bands at 4 k-points): 20 s on 4 vCPUs (Intel Xeon 6975P-C).", "Our DFT code, r²SCAN DFPT Γ-point phonons, permittivity and Born charges with their ground state (28 atoms, 18 k-points, further k-points of its own for the field's response): 98 s on 16 vCPUs (AMD EPYC).", "pydefect, finite-size charge corrections, 38 runs: 2 to 6 s each on 4 vCPUs, summing to 2.4 min.", "Its runs, timed or not, include those on the perfect crystal, and any on an element, but not those behind its hull of competing phases."]}}